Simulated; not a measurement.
{"formula": "Tm2CdS4", "space_group": "Fd-3m", "property": "the gap and the moments in HISS, a hybrid with two range separations", "method": {"name": "a middle-range hybrid, starting from the crystal as relaxed in r²SCAN", "program": "dft", "run_in": "HISS", "in_general": "HISS has exact exchange only at middle range (Lucero et al., 2012). Spin–orbit coupling and zero-point motion are left out. Allowing for those, in our tests it usually beat HSE06 in main-group semiconductors above 1.5 eV (tetrahedral ones mostly within 0.3), copper and silver halides, and wide-gap ionic crystals, though there it stays too narrow. Narrower gaps were too wide, and transition-metal oxides' by up to 3 eV. The DFT code gives the levels and the moments, and our own scripts find the band edges among them.", "caveats": ["The 4f electrons of Tm are held in the core, so these bands lack their levels, some of which may really lie inside a gap.", "The authors of HISS fitted its three parameters partly to the band gaps of a small set of solids, and this crystal may have been among them.", "Our PAW files hold the 4f electrons of Tm in the core, as those of a trivalent ion, so its 4f moments and levels are left out unless a method treats that shell by name."]}, "notes": ["The DFT code calculated the crystal as relaxed in r²SCAN, with no atom moved, in HISS, which has exact exchange only at middle range, on PBE: at most 36%, where two electrons are 0.8 Å apart, and none where they meet or are far apart.", "The 4f electrons of Tm are held in the core, so these bands lack their levels, some of which may really lie inside a gap."], "structure": {"origin_choice": 2, "cell": {"a": 11.113}, "sites": [["Tm", "16c", 0, 0, 0], ["Cd", "8b", 0.375, 0.375, 0.375], ["S", "32e", 0.2422, 0.2422, 0.2422]], "relaxed_in": "r²SCAN", "starting_structure": "a calculated one from the Materials Project"}, "values": {"band_gap_by_HISS_in_eV": 2.64, "excess_of_the_least_direct_gap_over_the_band_gap_by_HISS_in_eV": 0}, "notes_on_the_results": {"notes": ["Band gap (HISS): 2.64 eV, direct, at Γ. r²SCAN's own gap is 1.61 eV, and direct."]}, "run_times": {"this_calculation": ["HISS single point with band energies (14 atoms, 3×3×3 k-mesh, bands at 1 k-point): 66 s on 16 vCPUs (Intel Xeon)."]}}